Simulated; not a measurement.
{"formula": "Ti5CuGa3", "space_group": "P6_3/mcm", "property": "orbital make-up of the electronic states", "method": {"name": "r²SCAN, with Löwdin's projections of the states", "program": "our DFT code", "known_error": "In our tests on 61 crystals, our DFT code and VASP agreed within 0.05 eV on a centre and 1 point on a share nine times in ten, but another choice of orbitals often changes a share by 10 to 60% of itself, and typically moves a centre by 0.1 eV, or by 0.3 for an early metal's d and 0.7 for a metal's p."}, "notes": ["Our DFT code projects the states on free atoms' orbitals, made orthogonal by Löwdin's method, and our own script averages over energy, so counts and shares are approximate.", "A shell's centre is the mean energy of the middle 80% of its filled states, over all its element's atoms, and its marks are the means around their 10% and 90% points. Its count includes its share of the bonds, so a formally empty shell has one too.", "Energies are from the Fermi level, and states are counted down to −12 eV, or −17 for Ti 3d, Ga 4s and Ga 4p. A shell may have gaps between its marks, so its centre is a mean and needn't be a level. Weight in a distant band can pull a mark far out, and the centre too.", "Densities of states are of both spins, and are converged to about 5%, except beside narrow peaks and in dips. Those at the Fermi level are averaged over about 0.1 eV, so beside a steep edge they take in its tail.", "The rest of the states lies in shells that aren't named, such as most elements' outer s, or in no orbital, as between the atoms. Most metals' empty p shells aren't projected on, so their neighbours' counts and shares take in part of that weight.", "The remaining notes are on the crystal's structure and ground state.", "r²SCAN can give a metal moments that are too large, or that the real one lacks, and can choose the wrong order."], "caution": "The crystal's structure or ground state is in some doubt; see the notes after the results.", "structure": {"cell": {"a": 7.779, "c": 5.35}, "sites": [["Ti", "4d", "1/3", "2/3", 0], ["Ti", "6g", 0.2977, 0, 0.25], ["Cu", "2b", 0, 0, 0], ["Ga", "6g", 0.636, 0, 0.25]], "relaxed_in": "r²SCAN", "starting_structure": "a calculated one from the Alexandria database"}, "values": {"filled_shells": {"Ti 3d": {"electrons_per_atom": 2.9, "centre_eV": -1.34, "lower_mark_eV": -4.2, "upper_mark_eV": -0.2}, "Cu 3d": {"electrons_per_atom": 9.7, "centre_eV": -2.99, "lower_mark_eV": -3.7, "upper_mark_eV": -1.7}, "Ga 4s": {"electrons_per_atom": 1.2, "centre_eV": -6.63, "lower_mark_eV": -8.1, "upper_mark_eV": -3.5}, "Ga 4p": {"electrons_per_atom": 2.6, "centre_eV": -2.34, "lower_mark_eV": -5.1, "upper_mark_eV": -0.8}}, "states_at_the_fermi_level_per_eV_per_atom": 0.73, "mean_states_per_eV_per_atom_in_ranges_from_the_fermi_level": {"−1.5 to 0 eV": 0.97, "−0.3 to 0 eV": 0.92, "0 to 0.3 eV": 0.63, "0 to 1.5 eV": 0.77}, "shares_at_the_fermi_level_percent": {"Ti 3d": 84, "Ga 4p": 8, "Cu 3d": 2, "the rest": 6}, "states_at_the_fermi_level_per_eV_per_atom_of_its_element": {"Ti 3d": 1.1, "Cu 3d": 0.15, "Ga 4s": 0.008, "Ga 4p": 0.18}}, "ground_state": {"method": "r²SCAN", "program": "our DFT code", "energy_above_hull_meV_per_atom": 43, "magnetic_order": "antiferromagnetic", "kind_of_order_is_decided_in_this_method": false}, "notes_on_the_results": {"notes": ["Within 1.5 eV of the Fermi level the density of states, per eV and atom and averaged over about 0.1 eV, is highest (1.14) at −0.45 eV. Within 1.5 eV of the Fermi level it is lowest (0.59) at +0.20 eV.", "The remaining notes are on the crystal's structure and ground state.", "The magnetic order is undecided, since the lowest states are too close to rank with confidence."]}, "run_times": {"this_property": ["Our DFT code, r²SCAN single point with density of states (18 atoms, 252 k-points, 1,200-point k-mesh for the density of states, spin-polarised): 3.3 min on 16 vCPUs (Intel Xeon)."]}}